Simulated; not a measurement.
{"formula": "HfCoIrZn", "space_group": "F-43m", "property": "Mössbauer parameters", "of": {"nucleus": "193Ir"}, "method": {"name": "r²SCAN", "program": "dft", "known_error": "These runs use the DFT code's usual PAW data, as the ground state did."}, "notes": ["The hyperfine field rests on the calculated magnetic order, leaves out its orbital and dipolar parts, which can be as large, and isn't given as a value. It has hardly been tested at this nucleus, and may be several times off.", "Spin–orbit coupling is left out, which can move the gradients at and beside Hf and Ir. In our tests it moved some heavy elements' by next to nothing, and Bi's in Bi₂Se₃ by over half.", "The gradients are those of the magnetic state, whose order, uneven filling of the orbitals or slight distortion can give a site a gradient or an asymmetry that the structure's symmetry forbids.", "The remaining notes are on the crystal's structure and ground state.", "r²SCAN puts the magnetic metals Cr, Fe and Co too low in energy beside many of their compounds, so one that has been made can seem unstable, most of all where that element is among its competing phases.", "r²SCAN can give a metal moments that are too large, or that the real one lacks, and can choose the wrong order."], "caution": "The crystal's structure or ground state is in some doubt; see the notes after the results.", "values": {"sites": {"Ir": {"isomer_shift_mm_per_s": 0.94, "quadrupole_splitting_mm_per_s": -0.3, "Vzz_1e21_V_per_m2": -1.94, "asymmetry": 0, "Vzz_axis": "along ⟨100⟩", "contact_hyperfine_field_T": null}}}, "structure": {"cell": {"a": 6.171}, "sites": [["Hf", "4a", 0, 0, 0], ["Co", "4c", 0.25, 0.25, 0.25], ["Ir", "4d", 0.75, 0.75, 0.75], ["Zn", "4b", 0.5, 0.5, 0.5]], "relaxed_in": "r²SCAN", "starting_structure": "a calculated one from the Open Quantum Materials Database"}, "ground_state": {"method": "r²SCAN", "program": "dft", "energy_above_hull_meV_per_atom": 85, "magnetic_order": "antiferromagnetic"}, "notes_on_the_results": {"notes": ["The parameters are for atoms at rest. Velocities are for the γ ray of 73 keV. The splitting has the sign of eQVzz, for the ground level's tabulated quadrupole moment Q of +751 mb (Stone, IAEA, INDC(NDS)-0833, 2021).", "At Ir the calculation gives a contact hyperfine field of zero.", "By Löwdin's projections in the DFT code, Ir's d orbitals hold 8.19 electrons, and dxy + dx²−y² − (dxz + dyz)/2 − dz² is +0.01, with z along the axis of Vzz. These counts move charge from anions to cations, so they compare only between sites with like neighbours, and to about 0.03 electron. A positive imbalance makes Vzz more positive, but uneven p orbitals, which aren't counted, often outweigh it.", "The isomer shift is against Ir metal, from the density at the nucleus by a straight line that is fitted to the measured shifts of 7 sites. So few sites make the known error itself unsure, and five of them are complex ions, which we calculated in salts of our own choice.", "The structure's symmetry would allow no gradient at Ir, but the magnetic order, or a distortion too slight to be shown, breaks that symmetry.", "The remaining notes are on the crystal's structure and ground state.", "In its magnetic order, a distortion strains the crystal by up to 1.0%, which is averaged out in the structure that is given."]}, "run_times": {"this_property": ["r²SCAN single point with electric field gradients (16 atoms, 800 k-points, spin-polarised): 4.8 min on 16 vCPUs (Intel Xeon).", "r²SCAN single point with electric field gradients on a coarser k-mesh as a check (16 atoms, 392 k-points, spin-polarised): 7.5 min on 4 vCPUs (Intel Xeon).", "r²SCAN single point (16 atoms, 1,024 k-points, spin-polarised): 2.4 min on 16 vCPUs (AMD EPYC).", "Together these used 2.4 vCPU-hours."]}}